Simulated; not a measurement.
{"formula": "Sr4FeMoO8", "space_group": "C2/m", "property": "infrared spectrum", "method": {"name": "r²SCAN+U (U = 2.5 eV on Fe and 2.7 eV on Mo), from the harmonic vibrations at Γ and the Born charges, with those charges from Berry phases, and with the electronic permittivity in HSE06", "program": "dft", "known_error": "In our tests of r²SCAN on 200 measured infrared and Raman lines of 41 crystals, half of the frequencies were within 1.6% and nine in ten within 7%, soft ones worst, but no intensity was compared with a measurement; none of those tests was on a magnet."}, "notes": ["In our tests HSE06's electronic permittivity was 5% below the measured one in MnO, and 7 to 25% below PBEsol+U's in four oxides.", "By symmetry, the optical modes are 8Ag + 10Bg, seen in Raman spectra alone; and 7Au + 14Bu, seen in infrared spectra alone.", "Only a few kinds of bond are examined in naming a mode's motion, so it may also stretch others.", "The magnetic order has less symmetry than the atoms, and the modes are averaged over its domains, so any splitting that it causes is left out.", "The lines are at their harmonic, transverse frequencies. Stability away from Γ wasn't calculated. Intensities are areas, averaged over directions and for a mole of the formula as it's written. A relative one has the largest as 100, and is null where symmetry forbids the line. Brackets give the direction of the field that is absorbed. Only the main shares of the kinetic energy are given.", "The remaining notes are on the crystal's structure and ground state.", "The gap in r²SCAN+U may be too narrow, but a U on Mo or W can also open a gap in a crystal that is really a metal.", "r²SCAN+U can choose the wrong magnetic order, or give one to a crystal that really has none.", "With a U, an order of the d orbitals can distort a crystal far more than it really does."], "caution": "Some of these results are doubtful; see the notes after them.", "values": {"infrared_active_lines": 21, "strongest_line_cm-1": 321, "its_intensity_km_per_mol": 2503, "total_intensity_km_per_mol": 15628, "highest_polar_longitudinal_frequency_cm-1": 795, "lines": [{"frequency_cm-1": 53, "symmetry": "Bg", "relative_intensity": null, "raman_active": true, "kinetic_energy": "O 65%, Sr 35%"}, {"frequency_cm-1": 73, "symmetry": "Ag", "relative_intensity": null, "raman_active": true, "kinetic_energy": "O 100%"}, {"frequency_cm-1": 91, "symmetry": "Bg", "relative_intensity": null, "raman_active": true, "kinetic_energy": "Sr 67%, O 33%"}, {"frequency_cm-1": 98, "symmetry": "Bu (⊥ b)", "relative_intensity": 3, "raman_active": false, "kinetic_energy": "Sr 86%"}, {"frequency_cm-1": 107, "symmetry": "Bg", "relative_intensity": null, "raman_active": true, "kinetic_energy": "Sr 92%"}, {"frequency_cm-1": 110, "symmetry": "Bu (⊥ b)", "relative_intensity": 10, "raman_active": false, "kinetic_energy": "Sr 76%, O 17%"}, {"frequency_cm-1": 113, "symmetry": "Bg", "relative_intensity": null, "raman_active": true, "kinetic_energy": "Sr 88%"}, {"frequency_cm-1": 136, "symmetry": "Bu (⊥ b)", "relative_intensity": 38, "raman_active": false, "kinetic_energy": "Sr 51%, O 37%"}, {"frequency_cm-1": 138, "symmetry": "Bg", "relative_intensity": null, "raman_active": true, "kinetic_energy": "Sr 75%, O 25%"}, {"frequency_cm-1": 138, "symmetry": "Au (∥ b)", "relative_intensity": 0, "raman_active": false, "kinetic_energy": "Sr 90%"}, {"frequency_cm-1": 147, "symmetry": "Bu (⊥ b)", "relative_intensity": 21, "raman_active": false, "kinetic_energy": "Sr 56%, O 26%"}, {"frequency_cm-1": 165, "symmetry": "Ag", "relative_intensity": null, "raman_active": true, "kinetic_energy": "Sr 99%"}, {"frequency_cm-1": 190, "symmetry": "Bu (⊥ b)", "relative_intensity": 20, "raman_active": false, "kinetic_energy": "O 74%, Mo 20%"}, {"frequency_cm-1": 196, "symmetry": "Au (∥ b)", "relative_intensity": 20, "raman_active": false, "kinetic_energy": "Sr 43%, O 26%, Mo 21%"}, {"frequency_cm-1": 197, "symmetry": "Bg", "relative_intensity": null, "raman_active": true, "kinetic_energy": "O 60%, Sr 40%"}, {"frequency_cm-1": 203, "symmetry": "Ag", "relative_intensity": null, "raman_active": true, "kinetic_energy": "Sr 99%"}, {"frequency_cm-1": 205, "symmetry": "Bu (⊥ b)", "relative_intensity": 33, "raman_active": false, "kinetic_energy": "O 86%"}, {"frequency_cm-1": 220, "symmetry": "Bu (⊥ b)", "relative_intensity": 4, "raman_active": false, "kinetic_energy": "O 82%"}, {"frequency_cm-1": 228, "symmetry": "Au (∥ b)", "relative_intensity": 2, "raman_active": false, "kinetic_energy": "Fe 65%, Mo 24%"}, {"frequency_cm-1": 237, "symmetry": "Bg", "relative_intensity": null, "raman_active": true, "kinetic_energy": "O 98%"}, {"frequency_cm-1": 243, "symmetry": "Bg", "relative_intensity": null, "raman_active": true, "kinetic_energy": "O 99%"}, {"frequency_cm-1": 247, "symmetry": "Bu (⊥ b)", "relative_intensity": 74, "raman_active": false, "kinetic_energy": "O 74%, Fe 19%"}, {"frequency_cm-1": 255, "symmetry": "Bu (⊥ b)", "relative_intensity": 44, "raman_active": false, "kinetic_energy": "O 61%, Fe 21%"}, {"frequency_cm-1": 263, "symmetry": "Au (∥ b)", "relative_intensity": 11, "raman_active": false, "kinetic_energy": "O 96%"}, {"frequency_cm-1": 268, "symmetry": "Bu (⊥ b)", "relative_intensity": 29, "raman_active": false, "kinetic_energy": "O 50%, Fe 48%"}, {"frequency_cm-1": 321, "symmetry": "Au (∥ b)", "relative_intensity": 100, "raman_active": false, "kinetic_energy": "O 63%, Mo 26%"}, {"frequency_cm-1": 351, "symmetry": "Bg", "relative_intensity": null, "raman_active": true, "kinetic_energy": "O 100%"}, {"frequency_cm-1": 366, "symmetry": "Bg", "relative_intensity": null, "raman_active": true, "kinetic_energy": "O 99%"}, {"frequency_cm-1": 376, "symmetry": "Bu (⊥ b)", "relative_intensity": 0, "raman_active": false, "kinetic_energy": "Mo 40%, Fe 30%, O 26%"}, {"frequency_cm-1": 386, "symmetry": "Bu (⊥ b)", "relative_intensity": 0, "raman_active": false, "kinetic_energy": "Mo 33%, O 33%, Fe 29%"}, {"frequency_cm-1": 407, "symmetry": "Ag", "relative_intensity": null, "raman_active": true, "kinetic_energy": "O 100%"}, {"frequency_cm-1": 445, "symmetry": "Au (∥ b)", "relative_intensity": 0, "raman_active": false, "kinetic_energy": "O 93%"}, {"frequency_cm-1": 447, "symmetry": "Ag", "relative_intensity": null, "raman_active": true, "kinetic_energy": "O 99%", "motion": "stretches Fe–O"}, {"frequency_cm-1": 477, "symmetry": "Au (∥ b)", "relative_intensity": 45, "raman_active": false, "kinetic_energy": "O 98%", "motion": "stretches Mo–O"}, {"frequency_cm-1": 563, "symmetry": "Ag", "relative_intensity": null, "raman_active": true, "kinetic_energy": "O 100%", "motion": "stretches Mo–O"}, {"frequency_cm-1": 603, "symmetry": "Bu (⊥ b)", "relative_intensity": 79, "raman_active": false, "kinetic_energy": "O 95%", "motion": "stretches Mo–O and Fe–O"}, {"frequency_cm-1": 611, "symmetry": "Ag", "relative_intensity": null, "raman_active": true, "kinetic_energy": "O 100%", "motion": "stretches Mo–O and Fe–O"}, {"frequency_cm-1": 651, "symmetry": "Bu (⊥ b)", "relative_intensity": 91, "raman_active": false, "kinetic_energy": "O 91%", "motion": "stretches Mo–O and Fe–O"}, {"frequency_cm-1": 840, "symmetry": "Ag", "relative_intensity": null, "raman_active": true, "kinetic_energy": "O 100%", "motion": "stretches Mo–O and Fe–O"}]}, "structure": {"cell": {"a": 5.536, "b": 12.728, "c": 5.537, "beta": 90.97}, "sites": [["Sr", "4g", 0, 0.3519, 0], ["Sr", "4h", 0, 0.1462, 0.5], ["Fe", "2a", 0, 0, 0], ["Mo", "2d", 0, 0.5, 0.5], ["O", "4g", 0, 0.1615, 0], ["O", "4h", 0, 0.3397, 0.5], ["O", "4i", 0.2458, 0, 0.7454], ["O", "4i", 0.2613, 0, 0.2546]], "relaxed_in": "r²SCAN+U (U = 2.5 eV on Fe and 2.7 eV on Mo)", "starting_structure": "a calculated one from the Materials Project"}, "ground_state": {"method": "r²SCAN+U", "program": "dft", "energy_above_hull_meV_per_atom": 0, "magnetic_order": "antiferromagnetic"}, "notes_on_the_results": {"notes": ["The second strongest line, at 651 cm⁻¹, is 91% as strong as the strongest, so a small error could make them change places.", "The Born charges, as means over directions and each element's atoms, are 2.48 for Sr, 4.62 for Fe, 6.53 for Mo and −2.64 for O. A line's dipole needn't follow from the mean Born charges, since their principal values run from 3.73 to 5.43 for Fe and from −5.00 to −1.46 for O.", "The remaining notes are on the crystal's structure and ground state.", "The crystal's relaxation began in space group Cmmm with 14 atoms in the primitive cell, and didn't keep that symmetry."]}, "run_times": {"this_property": ["r²SCAN+U finite-difference Γ-point phonons with their ground state (28 atoms, 72 k-points, spin-polarised): 43 min on 16 vCPUs (Intel Xeon).", "r²SCAN+U single point with Berry-phase polarisation, 43 runs (28 atoms, 150 k-points, spin-polarised): 65 s to 5.9 min each on 16 vCPUs, summing to 2.1 h.", "HSE06 single point (28 atoms, 24 k-points, spin-polarised): 24 min on 16 vCPUs (Intel Xeon).", "HSE06 DFPT permittivity and Born charges with their ground state (28 atoms, 24 k-points, further k-points of its own for the field's response, spin-polarised): 24 min on 32 vCPUs (Intel Xeon).", "Together these used 63 vCPU-hours."]}}